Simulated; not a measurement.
{"formula": "Ru2Ge3", "space_group": "Pbcn", "property": "large polarons", "method": {"name": "r²SCAN, by Fröhlich's model and Feynman's solution of it, from the band masses, the Born charges and the vibrations at Γ", "program": "dft", "known_error": "In our tests on six simple semiconductors and halides, the electrons' coupling lay within 20% of the value that follows from measurements in five (listed by Devreese, arXiv:cond-mat/0004497) and was half of it in CuCl (whose measured phonon we took from memory), and holes, edges of d or f bands and compounds of Pb, Bi or Po weren't tested."}, "notes": ["Masses are in electron masses, at the polar phonons' energy from each band edge, and α is the Fröhlich coupling. The model leaves out short-range forces, which can trap a carrier whatever its α.", "The remaining notes are on the crystal's structure and ground state.", "In an intermetallic compound, boride, carbide or silicide of a transition metal, the gap in r²SCAN can be too wide as well as too narrow."], "caution": "Some of these results are doubtful; see the notes after them.", "structure": {"cell": {"a": 11.462, "b": 9.248, "c": 5.726}, "sites": [["Ru", "4c", 0, 0.0434, 0.25], ["Ru", "4c", 0, 0.5741, 0.25], ["Ru", "8d", 0.2462, 0.1877, 0.2414], ["Ge", "8d", 0.074, 0.2158, 0.9591], ["Ge", "8d", 0.1344, 0.3989, 0.4025], ["Ge", "8d", 0.1749, 0.0666, 0.5878]], "relaxed_in": "r²SCAN", "starting_structure": "a calculated one from the Materials Project"}, "values": {"electron_frohlich_coupling": 1.15, "electron_polaron_binding_meV": 29, "electron_polaron_mass_m_e": 2.6, "hole_frohlich_coupling": 0.361, "hole_polaron_binding_meV": 9.1, "hole_polaron_mass_m_e": 0.26, "mean_longitudinal_polar_phonon_meV": 25}, "ground_state": {"method": "r²SCAN", "program": "dft", "energy_above_hull_meV_per_atom": 0, "magnetic_order": "none"}, "notes_on_the_results": {"notes": ["ε∞ is 23.07 and ε₀ is 74.1, and 1/ε∞ − 1/ε₀, as a mean over directions, is 0.0294. The longitudinal polar modes that screen most lie between 12 and 43 meV. One mean stands for them only roughly.", "Electrons, at Γ: the conductivity mass is 2.0, and α uses ⟨√m⟩² = 2.5. Summed over the polar modes, α is 1.15, and with a mean phonon of 25 meV the length √(ħ/2mω) is 7.8 Å. The polaron is bound by 28.7 meV, and its mass is 2.6. With the band's anisotropy, the coupling is taken to add to the polaron's mass as α = 1.50 would in a round band. By direction and band, the masses run from about 0.88 to 9.1 or more, so one mass stands for them only roughly.", "Holes, at Γ: the conductivity mass is 0.24, and α uses ⟨√m⟩² = 0.26. Summed over the polar modes, α is 0.36, and with a mean phonon of 25 meV the length √(ħ/2mω) is 24.0 Å. The polaron is bound by 9.1 meV, and its mass is 0.26. With the band's anisotropy, the coupling is taken to add to the polaron's mass as α = 0.41 would in a round band. By direction and band, the masses run from about 0.14 to 0.48 or more, so one mass stands for them only roughly.", "With so narrow a calculated gap, ε∞ and a light band's mass can be far off, and the polarons' values with them."]}, "run_times": {"this_property": ["r²SCAN DFPT Γ-point phonons, permittivity and Born charges with their ground state (40 atoms, 72 k-points, further k-points of its own for the field's response): 22 min on 16 vCPUs (AMD EPYC).", "r²SCAN single point with band energies (40 atoms, 54 k-points, bands at 56 k-points): 45 s on 16 vCPUs (AMD EPYC).", "Together these used 5.9 vCPU-hours."]}}